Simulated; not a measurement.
{"formula": "C13H21NO2", "space_group": "P-1", "property": "Bader charges", "method": {"name": "r²SCAN+rVV10, with Bader's analysis of the density", "program": "our DFT code", "known_error": "In our tests on over 100 crystals, our DFT code's and VASP's mean charges of an element differed by 0.01 e in the median, and by about 0.3 e at most, in perchlorates, where our DFT code's match a calculation with all the electrons."}, "notes": ["Sites are numbered by element in the order of the structure's list, and are given only where an element's atoms differ by 0.05 e or more.", "A Bader charge is not an oxidation state: in a salt it's usually smaller, and in an alloy it also counts how the atoms share the space.", "Our own script averages the atoms' charges, and gives any maximum of the density on a bond between two like atoms of a non-metal or metalloid to those atoms.", "The remaining notes are on the crystal's structure and ground state.", "In a crystal of molecules, the gap in r²SCAN+rVV10 was typically 35 to 45% narrower than by G₀W₀ in our tests."], "structure": {"cell": {"a": 5.686, "b": 7.427, "c": 14.694, "alpha": 96.86, "beta": 90.53, "gamma": 103.53}, "sites": [["C", "2i", 0.0028, 0.4519, 0.1411], ["C", "2i", 0.0581, 0.9848, 0.6318], ["C", "2i", 0.0522, 0.5331, 0.7571], ["C", "2i", 0.0752, 0.0106, 0.187], ["C", "2i", 0.1258, 0.5877, 0.404], ["C", "2i", 0.1584, 0.0814, 0.7936], ["C", "2i", 0.1648, 0.5833, 0.3016], ["C", "2i", 0.2069, 0.666, 0.9198], ["C", "2i", 0.2231, 0.0768, 0.702], ["C", "2i", 0.1754, 0.1059, 0.3481], ["C", "2i", 0.241, 0.1043, 0.2572], ["C", "2i", 0.3449, 0.1893, 0.8657], ["C", "2i", 0.3469, 0.697, 0.4626], ["H", "2i", 0.0299, 0.3527, 0.5789], ["H", "2i", 0.1133, 0.9826, 0.5613], ["H", "2i", 0.0461, 0.5916, 0.1189], ["H", "2i", 0.077, 0.4442, 0.4206], ["H", "2i", 0.1027, 0.6733, 0.7361], ["H", "2i", 0.132, 0.01, 0.1169], ["H", "2i", 0.1136, 0.1984, 0.9778], ["H", "2i", 0.1634, 0.3966, 0.1296], ["H", "2i", 0.2086, 0.4721, 0.7455], ["H", "2i", 0.206, 0.726, 0.2834], ["H", "2i", 0.2501, 0.02, 0.9689], ["H", "2i", 0.316, 0.6922, 0.5357], ["H", "2i", 0.3237, 0.5269, 0.2849], ["H", "2i", 0.304, 0.1789, 0.4028], ["H", "2i", 0.4048, 0.1464, 0.6859], ["H", "2i", 0.3795, 0.3393, 0.8614], ["H", "2i", 0.3931, 0.8439, 0.4511], ["H", "2i", 0.4091, 0.2379, 1.0097], ["H", "2i", 0.4204, 0.1774, 0.24], ["H", "2i", 0.5047, 0.6399, 0.4461], ["H", "2i", 0.5169, 0.1495, 0.8553], ["O", "2i", 0.1649, 0.7817, 0.9854], ["O", "2i", 0.416, 0.645, 0.9037], ["N", "2i", 0.2747, 0.1597, 0.9603]], "relaxed_in": "r²SCAN+rVV10", "starting_structure": "a measured one from the Crystallography Open Database"}, "values": {"mean_charges_e": {"C": 0.14, "H": 0.1, "O": -1.29, "N": -1.21}, "charges_of_unlike_sites_e": {"C1": -0.02, "C2": -0.04, "C3": 0.03, "C4": -0.05, "C5": 0.04, "C6": -0.04, "C7": 0.03, "C8": 1.69, "C9": -0.04, "C10": -0.04, "C11": -0.04, "C12": 0.3, "C13": -0.02, "H1": -0.01, "H2": 0.04, "H3": 0.03, "H4": 0.0, "H5": 0.0, "H6": 0.05, "H7": 0.51, "H8": 0.04, "H9": 0.0, "H10": -0.01, "H11": 0.49, "H12": 0.0, "H13": -0.01, "H14": 0.05, "H15": 0.06, "H16": 0.11, "H17": -0.01, "H18": 0.54, "H19": 0.07, "H20": 0.0, "H21": 0.06}, "mean_basin_volumes_Å3": {"C": 9.4, "H": 6.1, "O": 17.0, "N": 13.0}}, "ground_state": {"method": "r²SCAN+rVV10", "program": "our DFT code", "energy_above_hull_meV_per_atom": 86, "magnetic_order": "none"}, "notes_on_the_results": {"notes": ["The remaining notes are on the crystal's structure and ground state.", "Its volume ends 7% smaller than in the measured structure from which it began. The calculation leaves out thermal and zero-point expansion."]}, "run_times": {"this_property": ["Our DFT code, r²SCAN+rVV10 single point with Bader charges (74 atoms, 72 k-points): 31 s on 16 vCPUs (AMD EPYC)."]}}